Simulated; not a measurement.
{"formula": "ZnGa2Se4", "space_group": "P-42m", "property": "refractive index and optical absorption", "method": {"name": "r²SCAN by independent particles, moved to HSE06's gap, without excitons, local fields, phonons or spin–orbit coupling", "program": "dft", "known_error": "In our tests on 54 crystals with direct gaps over 1.2 eV, it missed the refractive index measured below the gap by 3% on average, while Abbe numbers were about a quarter too high, and absorption near the edge was often only half the measured."}, "notes": ["The onsets share the error of HSE06's gap. In our tests on 150 semiconductors to which it gave 1 to 4 eV, HSE06 missed the measured gap by 0.3 eV on average, and was up to about 1 eV too narrow in ionic ones.", "The remaining notes are on the crystal's structure and ground state.", "The gap in r²SCAN is typically 20 to 30% too narrow, by our tests."], "caution": "Some of these results are doubtful; see the notes after them.", "values": {"refractive_index_at_long_wavelengths": 2.58, "electronic_permittivity": 6.67, "refractive_index_at_589_nm": 2.82, "refractive_index_at_589_nm_by_polarisation": {"across c": 2.82, "along c": 2.83}, "birefringence_at_long_wavelengths": 0.022, "birefringence_at_589_nm": 0.008, "abbe_number": null, "onset_of_direct_absorption_at_1_per_μm_eV": 2.24, "onset_above_band_gap_eV": 0.07, "onset_of_direct_absorption_at_10_per_μm_eV": 3.24, "direct_absorption_at_589_nm_per_μm": 0, "efficiency_of_an_ideal_solar_cell_0.5_μm_thick_by_direct_absorption_percent": 16.9}, "structure": {"cell": {"a": 5.463, "c": 5.635}, "sites": [["Zn", "1a", 0, 0, 0], ["Ga", "2f", 0.5, 0, 0.5], ["Se", "4n", 0.2659, 0.2659, 0.2394]], "relaxed_in": "r²SCAN", "starting_structure": "a calculated one from the Alexandria database"}, "ground_state": {"method": "r²SCAN", "program": "dft", "energy_above_hull_meV_per_atom": 9, "magnetic_order": "none"}, "notes_on_the_results": {"notes": ["Every transition is moved up by 0.49 eV, which makes the least direct gap 2.18 eV, as in HSE06. That is also its band gap.", "The transition across r²SCAN's least direct gap, at Γ, is allowed: its Kane energy 2|p|²/m is 4.67 eV, as a mean over polarisations (7.0 across c and 0.00 along c). That is summed over the 2 transitions within about 0.03 eV of the lowest. Another strong transition lies only 0.14 eV higher, and isn't counted.", "Some polarisation reaches 1 per μm at 2.21 eV, and at 2.34 eV all of them do, a spread of 0.13 eV. By axis, it is first reached at 2.21 eV across c and 2.34 eV along c.", "Up to 9 eV, the mean ε₂, smoothed by 0.1 eV, has a peak of 12 at 6.4 eV.", "The mean index rises by 0.1828 from 656 to 486 nm, for an Abbe number of 10.0, which doesn't count, since the crystal absorbs at or near those wavelengths.", "Sunlight (AM1.5G) offers 11.1 mA/cm² above the band gap of 2.18 eV, of which a film 500 nm thick on a mirror, with no reflection at its front, absorbs 9.8. With only the radiative loss of a perfect absorber with that gap, a film's efficiency would be 16.9%.", "Spin–orbit coupling, which is left out, narrows the least direct gap by 0.14 eV, and may move the onsets by as much. The absorption at 589 nm could then be much stronger.", "The remaining notes are on the crystal's structure and ground state.", "The crystal lies 9 meV per atom above another structure of this formula, one from the Materials Project in space group I-4."]}, "run_times": {"this_property": ["HSE06 single point with band energies, 2 runs (7 atoms, 54 k-points): 8 s (bands at 1 k-point) and 15 s (bands at 2 k-points) on 16 vCPUs (AMD EPYC).", "r²SCAN single point with independent-particle optics (7 atoms, 5×5×5 k-mesh, 83 bands, k·p interpolation between the k-points): 21 s on 4 vCPUs (AMD EPYC).", "r²SCAN single point with independent-particle optics (7 atoms, 5×5×5 k-mesh, 1 k-point for the optics, 13 empty bands): 8 s on 4 vCPUs (AMD EPYC).", "Together these used 8.1 vCPU-minutes."]}}